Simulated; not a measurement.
{"property": "core-level binding energies and their shifts (XPS)", "surface": "α-cristobalite SiO₂(101) with 4.9 single silanols per nm²", "species": "What this step leaves on the surface.", "step": "Co-reactant's ligand exchange, on α-cristobalite SiO₂(101) with 4.9 single silanols per nm²: first MoCl₅ binds at O–H and loses Cl as HCl; and in this step HCOOH replaces the grafted group's Cl with O₂CH, releasing HCl", "equation": "O–MoCl₄* + HCOOH → O–MoCl₃(O₂CH)* + HCl", "notation": "A star marks what is bound to the surface. The atoms before a grafted atom count the surface's hydrogens that its ligands have taken, and it may be bonded to more.", "molecules": ["MoCl₅, molybdenum pentachloride", "HCOOH, formic acid", "HCl, hydrogen chloride"], "structure_from": "r²SCAN+rVV10 in our DFT code relaxed it, after a search with a learned potential. In that functional the step's energy is -0.18 eV, where a negative one is downhill. That doesn't show that the step occurs, and the product may have lower forms.", "series": ["Core levels after a step on α-cristobalite SiO₂(101) with 4.9 single silanols per nm²: first MCl₅ binds at O–H and loses Cl as HCl; and in this step HCOOH replaces the grafted group's Cl with O₂CH, releasing HCl, changing the central atom M", "Core levels after a step on α-cristobalite SiO₂(101) with 4.9 single silanols per nm²: first a precursor of Mo binds at O–H and loses Cl as HCl; and in this step HCOOH replaces the grafted group's Cl with O₂CH, releasing HCl, changing the rest of the precursor", "Core levels after a step on α-cristobalite SiO₂(101) with 4.9 single silanols per nm²: first MoCl₅ binds at O–H and loses Cl as HCl; and in this step HY replaces the grafted group's Cl with Y, releasing HCl, changing the molecule HY"], "slab": "The slab was cut from the bulk crystal, with two sheets of tetrahedra. Its lowest layers are held at the bulk's places, and their cut bonds are capped with H. Its top was annealed with the learned potential PET-MAD-S 1.6, and r²SCAN+rVV10 then chose among several forms. Here its cell has 66 O, 32 Si, 16 H, Mo, 3 Cl and C in all, on 1.63 nm², which makes 0.61 of the added species per nm².", "definition": "A binding energy is the energy that takes one electron out of that atom's core shell, with the other electrons relaxed and the nuclei held, as in the main line of an X-ray photoelectron spectrum (XPS). It counts from the clean face's vacuum level, with the substrate's own lines held where they are on the clean face, as spectra are aligned in practice. A measured spectrum counts from the sample's Fermi level, and so lies several eV lower, so it's the distances between the lines here, the substrate's included, that compare with one. A shift is this line less the other, so that a positive one is a higher binding energy. Its initial-state part is the change in the depth of the shell's Kohn–Sham level without a hole, and its final-state part is the rest, which is negative where the hole is better screened. Satellites, multiplets and vibrations are left out.", "method": "Plane-wave PAW DFT in VASP 6.6.1, in r²SCAN, HSE06 and PBEsol, all on that one structure, with a cutoff of 450 eV, real-space projectors, Gaussian smearing of 0.05 eV, the Γ point, and the Coulomb kernel cut off across the vacuum. The PAW files are O, Si_GW, H, Mo_sv, Cl_GW and C. Each energy is the difference of two self-consistent total energies, with and without the hole (ΔSCF). The hole is spherical and has no spin, and the rest of the core is frozen. The runs are spin-polarised, with the total moment held at 1 μB. The electron leaves the slab. Our own classical correction turns the thin slab, with a hole in every cell, into a thick solid with one hole. It treats the hole as a charge in a layered dielectric (after Komsa and Pasquarello, Phys. Rev. Lett. 110, 095505, 2013), whose permittivity is the slab's own answer to a field in r²SCAN. With a hole the bands' fillings are held, with few or no empty bands, so VASP's warnings of too few bands and of their order are expected. The energy is minimised until a step gains under 3 meV, or for at most 21 steps (twice, if those still gain over 30), in PBEsol from the ground state's orbitals, and then in each other functional from the last one's. That aims at the state which grows out of the ground state, though where the hole pulls an empty level down, electrons can drift into it. Charges are Bader's, from critic2, and count the hole's own. They're only a rough guide to a shift, since a hole makes its atom's basin swell, and the border between two atoms of one element moves easily. So a species' gain of Bader electrons overstates what the hole draws from the slab, most of all where its atom is bonded to the surface. A bond here is a distance within about 0.4 Å of the sum of two covalent radii.", "scale": "", "known_errors": "Our lab check was on OH, water and small molecules on oxides, half of them on TiO₂. r²SCAN missed 14 measured shifts between two lines of one element in one sample by 0.30 eV on average, or 11% of their mean size (HSE06 by 0.31 eV and PBEsol by 0.29 eV), and by 1.1 at most, and had the right sign in 14 of the 14 of 0.2 eV or more. It missed 4 distances between lines of unlike elements by 0.34 eV on average, or 0.16% (HSE06 by 0.26 eV and PBEsol by 0.53 eV), and by 0.5 at most. That met our own marks. It had no case like this one, with such a species on this sort of substrate, so these values' errors may be larger. A transition metal's own line in a compound is less sure: r²SCAN missed 6 measured shifts of Ti, Cr, Fe and Co between gases by 0.45 eV on average, or 18% (HSE06 by 0.30 eV). The scale of Mo is set in a metallic crystal, and carries over to other materials less well. On such scales r²SCAN's binding energies of gases were off from measurements by -0.1 to +0.1 eV for Sn, -1.2 to -0.3 eV for Ti, -1.1 to -0.3 eV for Cr, +0.3 to +0.4 eV for Fe and +0.2 to +0.9 eV for Co (at most 0.3%), and no other element was tested. A distance between such a line and another element's has that error too, and shifts between like compounds should be surer. On the molecules by which we chose the PAW files, r²SCAN's shifts differed on average from those of all-electron PySCF, whose whole core relaxes, by 0.17 eV for Mo (3%; 4 molecules; 0.04 eV in the final-state part alone), 0.09 eV for Cl (3%; 7 molecules; 0.03 eV in the final-state part alone), 0.03 eV for O (2%; 8 molecules; 0.05 eV in the final-state part alone), 0.05 eV for C (1%; 10 molecules; 0.03 eV in the final-state part alone) and 0.18 eV for Si (7%; 6 molecules; 0.11 eV in the final-state part alone). In tests on a few insulators and semiconductors, a line moved by 0.03 eV on average and 0.16 at most with the holes twice as far apart, at the same coverage (21 holes, in PBEsol); by 0.03 eV on average and 0.10 at most with a thicker slab (9 holes, in PBEsol); by 0.01 eV on average and 0.08 at most with a finer k-mesh (15 holes, in PBEsol); by 0.03 eV on average and 0.13 at most with a cutoff of 600 eV and exact projectors (9 holes, in r²SCAN). Between our thin slabs of one compound, the distance of the substrate's own lines from each other varies by up to about 0.4 eV (0.7 in SrTiO₃). No shift of a surface species from a free molecule was checked against measurements, and such a one also has the error of the face's vacuum level. The lines are for this coverage, and include the field of the species in the other cells. In three PBEsol tests outside metals, a quarter of the coverage moved a line by 0.14 to 0.37 eV, or 14 to 27% of the species' change to the vacuum level. A line also depends on its structure: bonds 0.02 Å shorter moved one molecule's Hf 4f by 0.22 eV.", "substrate": {"about": "Its own lines are of a hole on one atom near the clean slab's middle, which is only 4 Å under its outermost atoms, moved by their initial-state shifts to the mean of that element's atoms there.", "binding_energy_eV": {"Si 2p3/2": {"r²SCAN": 108.64, "HSE06": 108.69, "PBEsol": 108.4}, "O 1s": {"r²SCAN": 537.97, "HSE06": 537.95, "PBEsol": 537.94}}, "electronic_permittivity_in_the_slab's_middle_in_r²SCAN": 2.2, "change_of_the_vacuum_level_from_the_clean_face's_in_r²SCAN_eV": -0.12}, "lines": [{"line": "Mo 3d5/2", "atom": "Mo1", "which_is": "Mo in CHCl3MoO2, bonded to 2 O and 3 Cl, and to O of the surface", "atoms_like_it_with_itself": 1, "bond_lengths_ang": {"O": [2.09, 2.22], "Cl": [2.26, 2.29, 2.38], "surface O": [1.79]}, "height_over_the_clean_face's_outermost_heavy_atom_ang": 1.4, "doubt": "Its energy was slow to settle, probably as electrons drifted into a level that the hole pulls down. So every functional's value may include some or all of that transfer, and a measured line may be split, or lie higher. The atom has a moment, so its measured line is split by the hole's spin, and this is only about the mean of those parts. The functionals differ by over 1 eV, which is far more than usual.", "binding_energy_eV": {"r²SCAN": 238.7, "HSE06": 239.52, "PBEsol": 238.11}, "shifts": [{"from": "free Mo(CO)6's Mo bonded to 6 C", "eV": {"r²SCAN": 3.85, "HSE06": 4.67, "PBEsol": 3.32}, "initial-state_part_in_r²SCAN_eV": 4.48, "final-state_part_in_r²SCAN_eV": -0.63}], "in_r²SCAN": {"bader_charge_without_and_with_the_hole_e": [2.31, 2.0], "species'_gain_of_bader_electrons_with_the_hole": 0.39, "moment_without_and_with_the_hole_muB": [0.82, 0.73], "correction_for_the_hole's_images_already_included_eV": 2.15}}, {"line": "Cl 2p3/2", "atom": "Cl2", "which_is": "Cl in CHCl3MoO2, bonded to Mo", "atoms_like_it_with_itself": 2, "bond_lengths_ang": {"Mo": [2.29]}, "height_over_the_clean_face's_outermost_heavy_atom_ang": 1.3, "binding_energy_eV": {"r²SCAN": 204.84, "HSE06": 204.9, "PBEsol": 204.84}, "shifts": [{"from": "free HCl's Cl bonded to H", "eV": {"r²SCAN": -2.55, "HSE06": -2.49, "PBEsol": -2.55}, "initial-state_part_in_r²SCAN_eV": 0.13, "final-state_part_in_r²SCAN_eV": -2.68}], "in_r²SCAN": {"bader_charge_without_and_with_the_hole_e": [-0.42, 0.12], "species'_gain_of_bader_electrons_with_the_hole": 0.16, "correction_for_the_hole's_images_already_included_eV": 2.18}}, {"line": "Cl 2p3/2", "atom": "Cl3", "which_is": "Cl in CHCl3MoO2, bonded to Mo", "atoms_like_it_with_itself": 1, "bond_lengths_ang": {"Mo": [2.26]}, "height_over_the_clean_face's_outermost_heavy_atom_ang": 2.2, "binding_energy_eV": {"r²SCAN": 205.29, "HSE06": 205.37, "PBEsol": 205.25}, "shifts": [{"from": "free HCl's Cl bonded to H", "eV": {"r²SCAN": -2.1, "HSE06": -2.02, "PBEsol": -2.14}, "initial-state_part_in_r²SCAN_eV": 0.52, "final-state_part_in_r²SCAN_eV": -2.62}], "in_r²SCAN": {"bader_charge_without_and_with_the_hole_e": [-0.43, 0.13], "species'_gain_of_bader_electrons_with_the_hole": 0.18, "correction_for_the_hole's_images_already_included_eV": 2.22}}, {"line": "O 1s", "atom": "O4", "which_is": "O in CHCl3MoO2, bonded to C and Mo", "atoms_like_it_with_itself": 2, "bond_lengths_ang": {"C": [1.25], "Mo": [2.22]}, "hydrogen_bonds": ["accepted from O, 2.30 Å from the H"], "height_over_the_clean_face's_outermost_heavy_atom_ang": 1.2, "binding_energy_eV": {"r²SCAN": 538.81, "HSE06": 538.86, "PBEsol": 538.77}, "shifts": [{"from": "the substrate's own line", "eV": {"r²SCAN": 0.83, "HSE06": 0.91, "PBEsol": 0.83}, "initial-state_part_in_r²SCAN_eV": 1.35, "final-state_part_in_r²SCAN_eV": -0.52}, {"from": "free HCOOH's O bonded to C", "eV": {"r²SCAN": -0.07, "HSE06": -0.01, "PBEsol": -0.19}, "initial-state_part_in_r²SCAN_eV": 1.83, "final-state_part_in_r²SCAN_eV": -1.9}], "in_r²SCAN": {"bader_charge_without_and_with_the_hole_e": [-1.17, -0.7], "species'_gain_of_bader_electrons_with_the_hole": 0.14, "range_of_the_like_atoms'_initial-state_shifts_from_this_one_eV": [0.0, 0.26], "correction_for_the_hole's_images_already_included_eV": 2.22}}, {"line": "C 1s", "atom": "C5", "which_is": "C in CHCl3MoO2, bonded to H and 2 O", "atoms_like_it_with_itself": 1, "bond_lengths_ang": {"H": [1.09], "O": [1.25, 1.27]}, "height_over_the_clean_face's_outermost_heavy_atom_ang": 2.4, "doubt": "Its energy was slow to settle, probably as electrons drifted into a level that the hole pulls down. So every functional's value may include some or all of that transfer, and a measured line may be split, or lie higher. ", "binding_energy_eV": {"r²SCAN": 294.88, "HSE06": 295.31, "PBEsol": 294.58}, "shifts": [{"from": "free HCOOH's C bonded to H and 2 O", "eV": {"r²SCAN": -0.85, "HSE06": -0.6, "PBEsol": -1.01}, "initial-state_part_in_r²SCAN_eV": 1.28, "final-state_part_in_r²SCAN_eV": -2.13}], "in_r²SCAN": {"bader_charge_without_and_with_the_hole_e": [1.61, 0.45], "species'_gain_of_bader_electrons_with_the_hole": 0.19, "moment_without_and_with_the_hole_muB": [0.02, 0.14], "correction_for_the_hole's_images_already_included_eV": 2.22}}, {"line": "O 1s", "atom": "O6", "which_is": "surface O bonded to Si, and to Mo of the species", "atoms_like_it_with_itself": 1, "bond_lengths_ang": {"Si": [1.68], "species Mo": [1.79]}, "height_over_the_clean_face's_outermost_heavy_atom_ang": -0.4, "binding_energy_eV": {"r²SCAN": 538.58, "HSE06": 538.6, "PBEsol": 538.56}, "shifts": [{"from": "the substrate's own line", "eV": {"r²SCAN": 0.61, "HSE06": 0.65, "PBEsol": 0.61}, "initial-state_part_in_r²SCAN_eV": 1.92, "final-state_part_in_r²SCAN_eV": -1.31}], "in_r²SCAN": {"bader_charge_without_and_with_the_hole_e": [-1.2, -0.77], "correction_for_the_hole's_images_already_included_eV": 2.13}}], "agreement_of_the_functionals": {"shifts_whose_sign_they_agree_on": 6, "shifts_whose_sign_they_disagree_on": 0, "other_shifts_within_0.1_eV_of_zero_in_one_or_more": 1, "their_mean_span": "0.32 eV, or 21% of the shifts' mean size"}, "clean_face's_top_atoms'_binding_energies_in_r²SCAN_eV": ["O bonded to H and Si, 0.3 Å deep: 538.52", "O bonded to 2 Si, 1.3 Å deep: 538.13", "O bonded to 2 Si, 1.9 Å deep: 538.04", "O bonded to 2 Si, 2.9 Å deep: 537.98"], "structure": {"about": "In Å, with z along the outward normal. The atoms with lines are numbered, and the rest of the species and the slab's nearest atoms follow.", "cell_ang": [[12.857, 0.0, 0.0], [-2.052, 12.692, 0.0], [0.0, 0.0, 22.0]], "atoms": ["Mo1 0.00 0.00 0.00", "Cl2 -1.41 -1.79 -0.14", "Cl3 -1.66 1.29 0.82", "O4 1.74 -1.37 -0.24", "C5 1.70 -1.58 1.00", "O6 0.14 0.25 -1.76", "Cl 1.54 1.72 0.58", "O 0.80 -0.97 1.66", "H 2.39 -2.26 1.50", "Si 0.13 -0.40 -3.31", "H 3.56 -2.11 -1.42", "H 3.32 0.95 -0.66", "H 0.50 3.40 -0.78", "O 0.75 0.73 -4.25", "O -1.39 -0.76 -3.65", "O 0.99 -1.75 -3.28", "O 3.85 0.54 -1.36", "O 4.01 -2.93 -1.66", "H -2.42 3.46 -1.34", "O -0.14 3.90 -1.30", "Si 1.52 2.17 -4.23", "O -2.67 1.46 -3.29", "O 2.69 2.17 -3.12"]}, "run_times": ["the ground state of a slab in VASP, in PBEsol and then r²SCAN and then HSE06, with its answer to a field (119 atoms): 2,865 s on 16 vCPUs (AMD EPYC).", "a core hole of a slab in VASP, in PBEsol and then r²SCAN and then HSE06, 6 runs (119 atoms): 1,783 to 2,684 s each on 16 vCPUs (AMD EPYC, Intel Xeon)."]}